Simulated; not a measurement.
{"formula": "Fr3LaF6", "space_group": "C2/m", "property": "spin–orbit splittings at the band edges", "method": {"name": "r²SCAN with spin–orbit coupling", "program": "dft", "known_error": "In our tests on 11 semiconductors with no atom heavier than tellurium, r²SCAN's split-off energies were typically 5% under the measured ones (in Carrier and Wei, arXiv:cond-mat/0403409), while its gaps are usually too narrow, and its spin splittings have had only one test against measurement (Sakano et al., arXiv:1205.3005)."}, "notes": ["The bands, and so the gap, were made self-consistent with spin–orbit coupling, with no atom moved.", "The crystal has an inversion, which with time reversal keeps every level twofold, so no band's spins are split.", "The remaining notes are on the crystal's structure and ground state.", "Nearly all the compounds of Fr from which the hull is built are copies of like elements' compounds, so a missing competing phase is likelier than usual.", "The gap of a halide in r²SCAN is typically 25 to 35% too narrow, by our tests.", "With spin–orbit coupling a gap in r²SCAN is usually too narrow, so it needn't be nearer the real one than the gap without."], "structure": {"cell": {"a": 12.303, "b": 7.14, "c": 7.366, "beta": 123.88}, "sites": [["Fr", "2a", 0, 0, 0], ["Fr", "4i", 0.2452, 0, 0.7292], ["La", "2d", 0, 0.5, 0.5], ["F", "4i", 0.2903, 0, 0.1797], ["F", "8j", 0.0677, 0.2726, 0.3559]], "relaxed_in": "r²SCAN", "starting_structure": "a guess, made by putting other elements into another crystal's structure, with its cell estimated from like compounds, by learned potentials and a fit to DFT's volumes"}, "values": {"r²SCAN_gap_without_the_coupling_eV": 5.96, "r²SCAN_gap_with_the_coupling_eV": 5.72, "valence_top_at": "Γ", "conduction_bottom_at": "Γ", "valence_split_off_energy_eV": 0.51, "valence_spin_splitting_meV": 0, "valence_spin_splitting_coefficient_α_eV_Å": 0, "conduction_spin_splitting_meV": 0, "conduction_spin_splitting_coefficient_α_eV_Å": 0}, "ground_state": {"method": "r²SCAN", "program": "dft", "energy_above_hull_meV_per_atom": 21, "magnetic_order": "none"}, "notes_on_the_results": {"notes": ["Without the coupling, the valence edge at Γ has three levels within 188 meV. With it, the second pair of levels there lies 156 meV lower than the first, and the third 606 meV lower. That fits one threefold level which the crystal field has split, with a split-off energy of 509 meV, though the levels' orbitals weren't examined.", "Without the coupling, the conduction edge isn't a threefold level that lies clear of the other bands, so it gets no split-off energy."]}, "run_times": {"this_property": ["r²SCAN+SOC single point with band energies (10 atoms, 36 k-points, with a search for the band edges over many further k-points): 5.0 min on 16 vCPUs (Intel Xeon)."]}}